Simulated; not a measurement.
{"formula": "Ca4Te3Br2", "space_group": "C2/m", "property": "refractive index and optical absorption", "method": {"name": "r²SCAN+rVV10 by independent particles, moved to HSE06's gap, without excitons, local fields, phonons or spin–orbit coupling", "program": "dft", "known_error": "In our tests on 54 crystals with direct gaps over 1.2 eV, it missed the refractive index measured below the gap by 3% on average, while Abbe numbers were about a quarter too high, and absorption near the edge was often only half the measured."}, "notes": ["If p, d or f levels of Te form a band edge, spin–orbit coupling mixes them, which can brighten a weak or forbidden transition, though not one that parity forbids, and can shrink the spread between polarisations.", "The onsets share the error of HSE06's gap. In our tests on 150 semiconductors to which it gave 1 to 4 eV, HSE06 missed the measured gap by 0.3 eV on average, and was up to about 1 eV too narrow in ionic ones.", "Coordinates of k are in the reciprocal axes of the conventional cell.", "The remaining notes are on the crystal's structure and ground state.", "The gap in r²SCAN+rVV10 is typically 20 to 30% too narrow, by our tests.", "With spin–orbit coupling a gap in r²SCAN+rVV10 is usually too narrow, so it needn't be nearer the real one than the gap without."], "caution": "Some of these results are doubtful; see the notes after them.", "values": {"refractive_index_at_long_wavelengths": 2.16, "electronic_permittivity": 4.68, "refractive_index_at_589_nm": 2.28, "refractive_index_at_589_nm_by_polarisation": {"at 55° from c": 2.2, "at 22° from a": 2.31, "along b": 2.33}, "birefringence_at_long_wavelengths": 0.098, "birefringence_at_589_nm": 0.135, "abbe_number": 13, "onset_of_direct_absorption_at_1_per_μm_eV": 3.41, "onset_above_band_gap_eV": 0.44, "onset_of_direct_absorption_at_10_per_μm_eV": 3.74, "direct_absorption_at_589_nm_per_μm": 0, "efficiency_of_an_ideal_solar_cell_0.5_μm_thick_by_direct_absorption_percent": 1.5}, "structure": {"cell": {"a": 14.814, "b": 4.428, "c": 11.018, "beta": 123.61}, "sites": [["Ca", "4i", 0.22, 0, 0.3033], ["Ca", "4i", 0.3993, 0, 0.0991], ["Te", "2a", 0, 0, 0], ["Te", "4i", 0.1809, 0, 0.783], ["Br", "4i", 0.3777, 0, 0.6198]], "relaxed_in": "r²SCAN+rVV10", "starting_structure": "a calculated one from the Alexandria database"}, "ground_state": {"method": "r²SCAN+rVV10", "program": "dft", "energy_above_hull_meV_per_atom": 44, "magnetic_order": "none"}, "notes_on_the_results": {"notes": ["Every transition is moved up by 0.49 eV, which makes the least direct gap 3.33 eV, as in HSE06. The band gap in HSE06 is 2.97 eV, and without phonons nothing is absorbed between the two.", "The transition across r²SCAN+rVV10's least direct gap, at a point near k = (0.8, 0, −0.04), is weak: its Kane energy 2|p|²/m is 0.22 eV, as a mean over polarisations. The first transition at that point whose mean Kane energy is 1 eV or more lies 0.23 eV higher.", "Some polarisation reaches 1 per μm at 3.34 eV, and at 3.93 eV all of them do, a spread of 0.58 eV. The first polarisation lies along b and the last at 56° from c, 90° apart.", "Up to 10 eV, the mean ε₂, smoothed by 0.1 eV, has a peak of 6.7 at 6.7 eV.", "Sunlight (AM1.5G) offers 2.1 mA/cm² above the band gap of 2.97 eV, of which a film 500 nm thick on a mirror, with no reflection at its front, absorbs 0.6 by direct transitions. With only the radiative loss of a perfect absorber with that gap, a film's efficiency would be 1.5%. With so indirect a gap a real film also absorbs with a phonon's help, as silicon does, and could be far more efficient.", "Spin–orbit coupling, which is left out, narrows the least direct gap by 0.18 eV, and may move the onsets by as much."]}, "run_times": {"this_property": ["HSE06 single point with band energies (9 atoms, 30 k-points, bands at 7 k-points): 21 s on 16 vCPUs (Intel Xeon).", "r²SCAN+rVV10 single point with independent-particle optics (9 atoms, 81 k-points, 124 bands, k·p interpolation between the k-points): 2.1 min on 4 vCPUs (Intel Xeon).", "r²SCAN+rVV10 single point with independent-particle optics (9 atoms, 81 k-points, 1 k-point for the optics, 42 empty bands): 77 s on 4 vCPUs (Intel Xeon).", "Together these used 19 vCPU-minutes."]}}